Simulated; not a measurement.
{"formula": "Li2CeTmSe4", "space_group": "P2/m", "property": "magnetic ground state among collinear orders", "method": {"name": "r²SCAN", "program": "our DFT code", "known_error": "On compounds of Ce, Yb and the actinides in our tests, it told rightly whether a magnet has a net moment or is an antiferromagnet in 29 of 41, and gave moments to 30 of 43 that have no magnetic order. Its competing phases and elements may have used any of our builds. Put on one zero, their energies agreed within 0.13 meV per atom in nine of ten, but about one magnetic run in fifty ended in another state."}, "notes": ["The moments are spins alone, and a site's is that within a sphere whose radius is about 0.4 of its atom's shortest bond.", "Tm is calculated as trivalent, with its 4f electrons held in the core, so their moment and levels are left out. Its PAW file is pslibrary's, regenerated with an added f projector that was set by agreement with VASP.", "r²SCAN leaves the 4f electron of trivalent Ce at the Fermi level, which can make an insulator a metal. A partly filled 4f shell has several states in r²SCAN, and a calculation can end in one that is up to 0.1 eV per atom above the lowest. Tm's empty 4f level may really lie below the conduction band, and narrow the gap.", "Beside the open 4f shell of trivalent Ce, Eu or Yb, the gap in r²SCAN usually opens at the 4f levels, and was 4 to 8 times too narrow in our tests on five oxides.", "The moment on Ce is the spin alone, without the orbital moment, which opposes the spin and is usually larger."], "caution": "Some of these results are doubtful; see the notes after them.", "values": {"magnetic_order_without_the_4f_moments_of_Tm": "ferromagnetic", "kind_of_order_is_decided_in_this_method": false, "net_moment_without_the_4f_moments_of_Tm_μB_per_formula_unit": 1.0, "magnetisation_without_the_4f_moments_of_Tm_T": 0.061, "site_moments_without_the_4f_moments_of_Tm_μB": {"Ce": 1.01}, "list_of_orders": [{"order": "spins opposed in all of the Ce–Ce pairs at 4.10 Å, none at 6.92 Å and none at 7.17 Å", "energy_meV_per_magnetic_atom": -131}, {"order": "spins opposed in none of the Ce–Ce pairs at 4.10 Å, all at 6.92 Å and all at 7.17 Å", "energy_meV_per_magnetic_atom": -131}, {"order": "spins opposed in all of the Ce–Ce pairs at 4.10 Å, all at 6.92 Å and all at 7.17 Å", "energy_meV_per_magnetic_atom": -130}, {"order": "spins opposed in none of the Ce–Ce pairs at 4.10 Å, none at 6.92 Å and all at 7.17 Å", "energy_meV_per_magnetic_atom": -0.2}, {"order": "parallel spins", "energy_meV_per_magnetic_atom": 0}]}, "structure": {"cell": {"a": 6.918, "b": 4.118, "c": 7.16, "beta": 110.17}, "sites": [["Li", "1a", 0, 0, 0], ["Li", "1f", 0, 0.5, 0.5], ["Ce", "1e", 0.5, 0.5, 0], ["Tm", "1g", 0.5, 0, 0.5], ["Se", "2m", 0.2442, 0, 0.7348], ["Se", "2n", 0.2501, 0.5, 0.2613]], "relaxed_in": "r²SCAN", "starting_structure": "a calculated one from the Alexandria database"}, "ground_state": {"method": "r²SCAN", "program": "our DFT code", "energy_above_hull_meV_per_atom": 10}, "notes_on_the_results": {"notes": ["By their coarse meshes of k-points, the list's energies can be several meV off.", "The magnetic order is undecided, since the lowest states are too close to rank with confidence. One of them has opposed spins and no net moment, and the values are for another.", "No state is clearly lower than this one, of those found from nine collinear starts. The list's distances and energies, per Ce, are from rougher runs with fewer k-points, on the structure relaxed from parallel spins. With the two compared states relaxed and with the full k-points, the best other state lies 0.3 meV per Ce lower. That is so slight that parallel spins are shown by convention. The list leaves out further states, from −0.2 up.", "The rougher runs and the final ones disagree by far more than their k-points explain, so they probably reached different fillings of the orbitals. So the differences from parallel spins in the list aren't couplings of the spins, and the order is in doubt."]}}